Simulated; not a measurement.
{"formula": "Cu2MnSnSeS3", "space_group": "Cm", "property": "band gap", "method": {"name": "HSE06, without phonons or spin–orbit coupling, but for the values that name the coupling", "program": "dft", "known_error": "In our tests on 44 magnetic insulators of 3d metals, HSE06 missed the measured gap, mostly an edge of absorption, by 0.7 eV on average, and was usually too wide."}, "notes": ["Whether the gap is direct is judged in the zone of the magnetic cell, which is twice as large as the crystal's primitive cell and folds its bands.", "HSE06 can hold up moments and open a false gap in a compound that is really a metal, as many with one d electron or a mixed valence are.", "That is with the moments along c, and is only an estimate, since a magnet's band edges may be other states in the two methods.", "The remaining notes are on the crystal's structure and ground state.", "r²SCAN can choose the wrong magnetic order, or give one to a crystal that really has none."], "values": {"band_gap_eV": 1.22, "gap_type": "direct", "least_direct_gap_eV": 1.22, "band_gap_with_spin_orbit_eV": 1.22}, "structure": {"cell": {"a": 7.853, "b": 7.848, "c": 6.73, "beta": 125.52}, "sites": [["Cu", "4b", 0, 0.2354, 0], ["Mn", "2a", 0.4947, 0, 0.4724], ["Sn", "2a", 0.9895, 0, 0.4861], ["Se", "2a", 0.3872, 0, 0.7625], ["S", "2a", 0.8722, 0, 0.7526], ["S", "4b", 0.3579, 0.2505, 0.2166]], "relaxed_in": "r²SCAN", "starting_structure": "a calculated one from the Open Quantum Materials Database"}, "ground_state": {"method": "r²SCAN", "program": "dft", "energy_above_hull_meV_per_atom": 20, "band_gap_eV": 0.44, "band_gap_with_spin_orbit_eV": 0.44, "magnetic_order": "antiferromagnetic"}, "notes_on_the_results": {"notes": ["Spin–orbit coupling doesn't change the gap in r²SCAN on this structure, and so is taken not to change HSE06's."]}, "run_times": {"this_property": ["HSE06 single point with band energies (16 atoms, 24 k-points, bands at 5 k-points, spin-polarised): 2.1 min on 16 vCPUs (AMD EPYC)."]}}